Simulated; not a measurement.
{"formula": "P4ON6", "space_group": "Pnnm", "property": "point defect", "of": {"defect": "interstitial Li"}, "method": {"name": "HSE06 supercell at one k-point, with the atoms held where r²SCAN left them after a search in PBEsol, and corrected for its size", "program": "VASP 6.6.1, with our DFT code for the band gap and the permittivities, and pydefect 0.10.1 for the correction", "known_error": "This sort of defect wasn't checked systematically, but donors' levels deeper than 0.1 eV were 0.3 eV from measured ones on average, and anion vacancies' 0.5 eV."}, "notes": ["Charges from +1 to −1 were calculated, in a supercell of 88 atoms whose images lie 11.5 Å apart. There, at one mean-value k-point, away from Γ, VASP relaxed seven defect structures with PBEsol, and then, with r²SCAN, the best at each charge that the defect held. A relaxation stops, often at its first step in the second functional, once it is predicted to gain under 4 meV more in the first or 8 meV in the second, and that gain is counted. One that runs out of steps may have up to 50 meV left. The size correction (after Kumagai and Oba) uses a static permittivity of 6.0 to 7.6 by axis.", "Only its likeliest places were calculated, so a lower one may have been missed. Only the nearest neighbours are listed, so longer bonds may be left out.", "The remaining notes are on the crystal's structure and ground state.", "The gap in r²SCAN is typically 20 to 30% too narrow, by our tests."], "caution": "Some of these results are doubtful; see the notes after them.", "values": {"host_band_gap_eV": 6.02, "stable_charges": [1], "further_charges_may_be_stable": true, "transition_levels": []}, "structure": {"cell": {"a": 6.115, "b": 6.859, "c": 6.839}, "sites": [["P", "4e", 0, 0, 0.1859], ["P", "4g", 0.2057, 0.36, 0], ["O", "2c", 0, 0.5, 0], ["N", "4g", 0.1021, 0.137, 0], ["N", "8h", 0.1754, 0.8795, 0.2986]], "relaxed_in": "r²SCAN", "starting_structure": "a calculated one from the Materials Project"}, "ground_state": {"method": "r²SCAN", "program": "our DFT code", "energy_above_hull_meV_per_atom": 0, "magnetic_order": "none"}, "notes_on_the_results": {"notes": ["VASP then ran HSE06 on three of the defect's structures and on the perfect cell, with the atoms held. Those are the states that were stable in r²SCAN or might become so, and the hybrid hasn't tested any other charge. The valence-band top is the perfect cell's highest level, moved by r²SCAN's step from its k-point to the true top, and the gap of 6.0 eV is HSE06's by our DFT code.", "The study in r²SCAN has these doubts. A charge more negative than 0 would be unusual for this defect, and isn't counted. Whether a charge more negative than +1 is stable isn't known, since that turns on an energy that this method can't give. The hybrid ran only on its structures, so a level beside a charge of −1 isn't settled here either.", "As the Fermi level rises through the gap, the defect's charge seems to go from +1 to −1. (+1/−1) isn't settled, and came out 3.97 eV above the valence-band top and 2.05 eV below the conduction-band bottom. It takes more than one electron at once (negative U), and there the charge 0 lies 0.65 eV higher.", "Counting from the valence-band top, the study from r²SCAN's energies, in the same gap, has (+1/−1) at 3.88 eV. Not all of that study's levels are settled.", "At a charge of +1, it has 3 N at 2.06 to 2.26 Å. At a charge of −1, it has 2 N at 2.05 to 2.20 Å, and one P atom has moved 1.0 Å towards it.", "At a charge of −1 the defect has more electrons than its kind usually holds. The extra electrons may be trapped on the host's atoms beside it, and no run shows whether they would be lower if trapped far away.", "HSE06 often makes so wide a gap too narrow, by a few tenths of an eV or, in the widest, by over 2 eV, so levels may lie further from one edge or both than is given, and one just inside the true gap may be missed."]}, "run_times": {"this_property": ["Our DFT code, r²SCAN single point (22 atoms, 36 k-points): 8 s on 4 vCPUs (AMD EPYC).", "Our DFT code, HSE06 single point with band energies (22 atoms, 3×3×3 k-mesh, bands at 7 k-points): 84 s on 16 vCPUs (AMD EPYC).", "Our DFT code, r²SCAN single point with band energies (22 atoms, 90 k-points, bands at 4 k-points): 13 s on 4 vCPUs (AMD EPYC).", "Our DFT code, r²SCAN DFPT Γ-point phonons, permittivity and Born charges with their ground state (22 atoms, 36 k-points, further k-points of its own for the field's response): 30 s on 16 vCPUs (AMD EPYC).", "pydefect, finite-size charge corrections, 9 runs: 2 s each on 4 vCPUs (AMD EPYC), summing to 18 s.", "Its runs, timed or not, include those on the perfect crystal, and the semilocal search for the defect's structures."]}}